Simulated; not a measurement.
{"formula": "ZrCuGe2", "space_group": "P4/nmm", "property": "shifts of the vibrations at Γ with pressure", "method": {"name": "harmonic modes at Γ, from force constants by perturbation theory in r²SCAN, in cells with 2% less and more volume, with the shape and atoms relaxed", "program": "The DFT code, with our own scripts for the modes and their slopes", "known_error": "In our only test on a metal, Sb, the slope was nearly twice the measured one, while in 14 insulators without moments, half of 62 measured slopes, all under 10 cm⁻¹ per GPa, were met within 0.4."}, "notes": ["A Grüneisen parameter is −d ln ν/d ln V, and a slope is that times the frequency over the bulk modulus, both at zero pressure and 0 K.", "In our tests, two codes' Grüneisen parameters differed by up to 0.15 for lines above 170 cm⁻¹, and mostly by up to 0.4 for those from 90 to 150, and none under 90 was compared. For a line near 90 cm⁻¹ that pressure softens fast, they were −5.9 and −4.4.", "In our tests on 20 non-magnetic metals in r²SCAN, 1.5 times the k-points along each axis changed the highest line's Grüneisen parameter by 3% or less in 18, and by 10 and 14% in the other two.", "The k-points can move a metal's low modes far: in our tests a denser mesh raised one by half in one metal, and made a large imaginary one real in another."], "caution": "Some of these results are doubtful; see the notes after them.", "values": {"highest_mode_slope_cm-1_per_GPa": 3.6, "highest_mode_gruneisen_parameter": 1.86, "least_gruneisen_parameter_of_modes_from_50_cm-1": 1.5, "modes": [{"frequency_cm-1": 97, "symmetry": "Eu", "allowed_in": "infrared", "gruneisen_parameter": 2.0, "slope_cm-1_per_GPa": 1.5, "kinetic_energy_and_motion": "Ge 79%, Cu 20%"}, {"frequency_cm-1": 105, "symmetry": "Eg", "allowed_in": "Raman", "gruneisen_parameter": 1.6, "slope_cm-1_per_GPa": 1.4, "kinetic_energy_and_motion": "Zr 44%, Ge 42%"}, {"frequency_cm-1": 125, "symmetry": "A2u", "allowed_in": "infrared", "gruneisen_parameter": 1.5, "slope_cm-1_per_GPa": 1.5, "kinetic_energy_and_motion": "Ge 62%, Zr 21%, Cu 16%"}, {"frequency_cm-1": 150, "symmetry": "B1g", "allowed_in": "Raman", "gruneisen_parameter": 1.9, "slope_cm-1_per_GPa": 2.2, "kinetic_energy_and_motion": "Ge 94%"}, {"frequency_cm-1": 154, "symmetry": "Eu", "allowed_in": "infrared", "gruneisen_parameter": 2.0, "slope_cm-1_per_GPa": 2.4, "kinetic_energy_and_motion": "Cu 49%, Zr 43%"}, {"frequency_cm-1": 158, "symmetry": "Eg", "allowed_in": "Raman", "gruneisen_parameter": 2.3, "slope_cm-1_per_GPa": 2.9, "kinetic_energy_and_motion": "Ge 93%"}, {"frequency_cm-1": 164, "symmetry": "A1g", "allowed_in": "Raman", "gruneisen_parameter": 1.5, "slope_cm-1_per_GPa": 2.0, "kinetic_energy_and_motion": "Ge 82%, Zr 18%; stretches Cu–Ge"}, {"frequency_cm-1": 167, "symmetry": "B1g", "allowed_in": "Raman", "gruneisen_parameter": 1.8, "slope_cm-1_per_GPa": 2.4, "kinetic_energy_and_motion": "Cu 94%; stretches Cu–Ge"}, {"frequency_cm-1": 174, "symmetry": "Eg", "allowed_in": "Raman", "gruneisen_parameter": 2.19, "slope_cm-1_per_GPa": 3.0, "kinetic_energy_and_motion": "Cu 58%, Zr 33%"}, {"frequency_cm-1": 193, "symmetry": "A1g", "allowed_in": "Raman", "gruneisen_parameter": 1.99, "slope_cm-1_per_GPa": 3.0, "kinetic_energy_and_motion": "Zr 82%, Ge 18%"}, {"frequency_cm-1": 193, "symmetry": "A2u", "allowed_in": "infrared", "gruneisen_parameter": 1.77, "slope_cm-1_per_GPa": 2.7, "kinetic_energy_and_motion": "Ge 52%, Cu 26%, Zr 23%; stretches Cu–Ge"}, {"frequency_cm-1": 225, "symmetry": "A2u", "allowed_in": "infrared", "gruneisen_parameter": 1.9, "slope_cm-1_per_GPa": 3.4, "kinetic_energy_and_motion": "Ge 38%, Cu 37%, Zr 26%; stretches Cu–Ge"}, {"frequency_cm-1": 238, "symmetry": "Eu", "allowed_in": "infrared", "gruneisen_parameter": 1.77, "slope_cm-1_per_GPa": 3.4, "kinetic_energy_and_motion": "Ge 65%, Zr 25%; stretches Cu–Ge"}, {"frequency_cm-1": 245, "symmetry": "Eg", "allowed_in": "Raman", "gruneisen_parameter": 1.86, "slope_cm-1_per_GPa": 3.6, "kinetic_energy_and_motion": "Ge 56%, Cu 22%, Zr 21%; stretches Cu–Ge"}], "bulk_modulus_GPa": 125, "percent_change_of_axes_for_1_percent_of_volume": {"a": 0.3, "c": 0.4}}, "structure": {"origin_choice": 2, "cell": {"a": 3.788, "c": 9.2}, "sites": [["Zr", "2c", 0.25, 0.25, 0.2624], ["Cu", "2a", 0.75, 0.25, 0], ["Ge", "2b", 0.75, 0.25, 0.5], ["Ge", "2c", 0.25, 0.25, 0.8293]], "relaxed_in": "r²SCAN", "starting_structure": "a calculated one from the Materials Project"}, "ground_state": {"method": "r²SCAN", "program": "dft", "energy_above_hull_meV_per_atom": 0, "magnetic_order": "none"}, "notes_on_the_results": {"notes": ["If it's really a metal, free electrons largely hide the infrared lines.", "A separate calculation of its harmonic spectrum, by frozen waves, found no imaginary mode at its own wavevectors."]}, "run_times": {"this_property": ["r²SCAN relaxation in a fixed cell, 5 runs (8 atoms, 648 k-points): from 10 s to 14 s (both of those: 3 steps) on 16 vCPUs (AMD EPYC), summing to 56 s.", "r²SCAN DFPT Γ-point phonons with their ground state, 3 runs (8 atoms, 648 k-points): 5.0 to 5.9 min each on 16 vCPUs (AMD EPYC), summing to 16 min.", "Together these used 4.6 vCPU-hours."]}}